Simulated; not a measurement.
{"formula": "WAlB", "space_group": "Cmcm", "property": "Seebeck coefficient against doping and temperature", "of": {"carriers": "electrons"}, "method": {"name": "Boltzmann equation at a constant relaxation time, on HSE06's bands with spin–orbit coupling, as our own script fitted them to its levels and r²SCAN's", "program": "The DFT code and BoltzTraP2 26.3.1", "known_error": "In our tests on five undoped semimetals at 300 K, it had the wrong sign in two, and missed the measured coefficients by 8 to 79 μV/K, while it gave another, Fe₂VAl, a false gap of about 1 eV. In later tests with the DFT code on ScAs and WSi₂, whose bands overlap by over 1 eV, it had the right signs, and missed their small coefficients by up to 7 μV/K. Our only test on a doped crystal whose bands overlap by over 0.1 eV in r²SCAN was Cu₃SbSe₄, which is really a semiconductor, and there it missed measured coefficients by up to 370 μV/K."}, "notes": ["Each mass is that of one parabolic band with as many electrons and the same conductivity or Seebeck coefficient. Those are of the electrons alone, and count the undoped crystal's own among them.", "The values without an axis are for grains of all orientations side by side.", "While one sign of carrier conducts, the coefficient depends on how the relaxation time changes with energy, and not on its length. The second set of values has scattering in proportion to the density of states, which in doped crystals missed measurements by more, nearly always falling short, and sometimes had the wrong sign. Among undoped semimetals it had the measured sign in CoSi, NbP, NbAs, TaAs and ScAs, but on r²SCAN's bands not in Fe₂VAl.", "Doping only moves the Fermi level in the static crystal's bands, which is crude at 10²¹ per cm³. Phonon drag and polarons are left out, and whether the crystal can be so doped or so heated isn't calculated."], "caution": "Some of these results are doubtful; see the notes after them.", "structure": {"cell": {"a": 3.203, "b": 13.916, "c": 3.105}, "sites": [["W", "4c", 0, 0.0902, 0.25], ["Al", "4c", 0, 0.3001, 0.25], ["B", "4c", 0, 0.4655, 0.25]], "relaxed_in": "r²SCAN", "starting_structure": "a calculated one from the Materials Project"}, "values": {"net_doping_per_cm3": [1e+18, 1e+19, 1e+20, 1e+21], "seebeck_coefficient_microvolt_per_K": {"300 K": [-16, -16, -16, -16], "600 K": [-24, -24, -25, -25], "900 K": [-26, -26, -26, -29]}, "seebeck_coefficient_with_scattering_by_density_of_states_microvolt_per_K": {"300 K": [10, 10, 10, 6], "600 K": [11, 11, 10, 6], "900 K": [9, 9, 8, 3]}, "seebeck_coefficient_by_axis_microvolt_per_K": {"a": {"300 K": [-13, -13, -13, -14], "600 K": [-20, -20, -20, -21], "900 K": [-19, -19, -19, -23]}, "b": {"300 K": [-37, -37, -36, -31], "600 K": [-61, -61, -61, -53], "900 K": [-75, -75, -74, -67]}, "c": {"300 K": [-13, -13, -14, -13], "600 K": [-19, -19, -20, -20], "900 K": [-21, -21, -21, -24]}}, "conductivity_over_relaxation_time_1e18_per_ohm_m_s": {"300 K": [220, 220, 220, 250], "600 K": [220, 220, 220, 250], "900 K": [220, 220, 220, 250]}, "conductivity_over_relaxation_time_by_axis_1e18_per_ohm_m_s": {"a": {"300 K": [360, 370, 370, 410], "600 K": [370, 370, 370, 410], "900 K": [380, 380, 380, 410]}, "b": {"300 K": [74, 74, 76, 100], "600 K": [75, 75, 77, 99], "900 K": [76, 76, 78, 97]}, "c": {"300 K": [210, 210, 210, 240], "600 K": [210, 210, 210, 230], "900 K": [210, 210, 220, 230]}}, "undoped_seebeck_coefficient_microvolt_per_K": {"300 K": -16, "600 K": -24, "900 K": -26}, "undoped_seebeck_coefficient_with_scattering_by_density_of_states_microvolt_per_K": {"300 K": 10, "600 K": 11, "900 K": 9}, "undoped_seebeck_coefficient_by_axis_microvolt_per_K": {"a": {"300 K": -13, "600 K": -20, "900 K": -19}, "b": {"300 K": -37, "600 K": -61, "900 K": -75}, "c": {"300 K": -13, "600 K": -19, "900 K": -21}}, "undoped_conductivity_over_relaxation_time_1e18_per_ohm_m_s": {"300 K": 220, "600 K": 220, "900 K": 220}, "undoped_conductivity_over_relaxation_time_by_axis_1e18_per_ohm_m_s": {"a": {"300 K": 360, "600 K": 370, "900 K": 380}, "b": {"300 K": 74, "600 K": 75, "900 K": 76}, "c": {"300 K": 210, "600 K": 210, "900 K": 210}}, "undoped_carriers_of_each_sign_per_cm3": {"300 K": 1.3e+21, "600 K": 1.4e+21, "900 K": 1.5e+21}, "fermi_level_above_the_conduction_band_bottom_eV": {"300 K": [0.27, 0.27, 0.27, 0.33], "600 K": [0.26, 0.26, 0.26, 0.32], "900 K": [0.25, 0.25, 0.25, 0.32]}, "conductivity_mass_in_electron_masses": {"300 K": [0.3, 0.3, 0.3, 0.34], "600 K": [0.32, 0.32, 0.32, 0.36], "900 K": [0.35, 0.35, 0.35, 0.39]}, "seebeck_mass_in_electron_masses": {"300 K": [1.6, 1.6, 1.6, 1.7], "600 K": [1.5, 1.5, 1.5, 1.5], "900 K": [1.5, 1.5, 1.5, 1.5]}, "highest_power_factor_over_relaxation_time_1e10_W_per_m_K2_s": {"300 K": 6.4, "600 K": 16, "900 K": 21}, "doping_at_that_power_factor_per_cm3": {"300 K": 7e+20, "600 K": 8e+20, "900 K": 1e+21}, "seebeck_coefficient_at_that_power_factor_microvolt_per_K": {"300 K": -16, "600 K": -25, "900 K": -29}, "overlap_of_these_bands_eV": 1.07}, "ground_state": {"method": "r²SCAN", "program": "dft", "energy_above_hull_meV_per_atom": 0, "magnetic_order": "none"}, "notes_on_the_results": {"notes": ["The bands are r²SCAN's, corrected by a fit to HSE06's own levels at 95 k-points. Near the edges the fit misses a point that is left out of it by about 17 meV, on average.", "The bands have an overlap of 1.07 eV, against an overlap of 1.00 eV in r²SCAN with spin–orbit coupling. A narrow gap or an overlap can change much with the method, and these results with it.", "Within 0.3 eV of their bottom, the conduction bands have minima at a point near k = (0.21, 0.99, 0) (2 valleys), at a point near k = (0.13, 0.87, 0.2) (4 valleys, 0.01 eV higher), at a point near k = (0.1, 0.58, 0.19) (8 valleys, 0.02 eV higher), at a point near k = (0, 1, 0.45) (2 valleys, 0.21 eV higher) and further off at other points. Here k is in the reciprocal axes of the conventional cell. Valleys with a barrier of under 15 meV between them count as one.", "BoltzTraP2 interpolated the bands from 618 k-points that symmetry leaves distinct, and misses further points in and around the overlap by about 7 meV.", "If the real crystal has a gap, even HSE06 may leave it too narrow or closed, since the structure was relaxed without one, which can move the bonds that set it.", "The undoped crystal's own electrons and holes change the coefficient by 10 μV/K or more up to 10²¹ per cm³ at 300 K, up to 10²¹ at 600 K and up to 10²¹ at 900 K, and the second set's often at heavier doping and lower temperature too. Those values hang on the overlap, and on giving electrons and holes the same relaxation time.", "The undoped values hang on the overlap, and the coefficient above all on the assumption that electrons and holes have the same relaxation time. At 300, 600 and 900 K the two sets disagree even in its sign, so the bands alone don't settle it.", "The highest power factor is sought among the dopings of 10¹⁷ to 10²¹ per cm³ that give the coefficient the carriers' own sign, and leave the Fermi level within 0.5 eV of the overlap. At 900 K it is still rising at one of those limits. At 300, 600 and 900 K its coefficient is under 100 μV/K in size, so the carriers' own conduction of heat would leave a poor thermoelectric."]}, "run_times": {"this_property": ["r²SCAN+SOC single point with band energies, 7 runs (6 atoms, 720 k-points): from 8 s (bands at 20 k-points) to 15 s (bands at 255 k-points) on 16 vCPUs (AMD EPYC), summing to 83 s.", "Gaussian-process model of a hybrid's correction to the bands, 4 runs: 1 s each on 4 vCPUs (Intel Xeon), summing to 4 s.", "HSE06+SOC single point with band energies, 3 runs (6 atoms, 100 k-points, light settings): from 2.4 min (bands at 20 k-points) to 4.5 min (bands at 28 k-points) on 16 vCPUs (AMD EPYC), summing to 11 min.", "BoltzTraP2, band interpolation and Boltzmann transport (6 atoms, 6 bands, 618 irreducible k-points): 8 s on 4 vCPUs (Intel Xeon).", "BoltzTraP2, band interpolation and search for valleys (6 atoms, 6 bands, 618 irreducible k-points): 6 s on 4 vCPUs (Intel Xeon).", "Together these used 3.3 vCPU-hours."]}}